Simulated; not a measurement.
{"formula": "LuAl2", "space_group": "Fd-3m", "property": "relaxed structure and ground state", "method": {"name": "OFR2", "program": "VASP 6.6.1", "in_general": "The crystal is relaxed with density functional theory in VASP, a plane-wave PAW code, using OFR2, a meta-GGA functional that takes the density's Laplacian in place of the orbitals' kinetic energy, with spin. DFT starts from a learned potential's guess (PET-MAD or PET-OMat) where that lies near the starting structure, and from the starting structure too where the guess goes far. A few collinear magnetic orders are tried wherever a moment survives, and the relaxation keeps the starting symmetry unless such an order lowers it. All this is at 0 K, for perfectly ordered crystals, without zero-point energy, spin–orbit coupling, a Hubbard U or long-range dispersion forces. VASP gives the energies, forces and stresses, and our own optimiser moves the atoms and the cell, with the stress corrected for the finite cutoff. In our tests 14 of 17 magnets with up to four atoms gave a result, for 4 to 38 core-hours each, and most larger ones hadn't after three hours on 16 CPUs. Its stress missed its energy's slope by enough to move the volumes of elemental H, Mn and Fe by 4 to 5%, and its forces on Zr were noisy by up to 0.08 eV/Å. Two elements that it doesn't take here converged in it to energies that seem too low by over 0.1 eV per atom, and a compound could do the same.", "caveats": ["In our tests this functional took one or more elements, which it isn't run on, to energies that seem too low by over 0.1 eV per atom. A compound could do the same."]}, "values": {"volume_Å3_per_atom": 18.78, "density_g_per_cm3": 6.75, "formation_energy_eV_per_atom": -0.526, "band_gap_eV": 0.0, "magnetic_order": "none"}, "structure": {"origin_choice": 2, "cell": {"a": 7.667}, "sites": [["Lu", "8a", 0.125, 0.125, 0.125], ["Al", "16d", 0.5, 0.5, 0.5]], "relaxed_in": "OFR2", "starting_structure": "a calculated one from the Materials Project", "before_relaxation": {"space_group": "Fd-3m", "origin_choice": 2, "cell": {"a": 7.712}, "sites": [["Lu", "8a", 0.125, 0.125, 0.125], ["Al", "16d", 0.5, 0.5, 0.5]]}}, "notes_on_the_results": {"notes": ["Relaxed LuAl₂: space group Fd-3m, 6 atoms in the primitive cell, 18.78 Å³ per atom, 6.75 g/cm³", "Neighbours: Lu has 12 Al at 3.18 Å and 4 Lu at 3.32 Å. Al has 6 Al at 2.71 Å and 6 Lu at 3.18 Å [icosahedron].", "Formation energy: −0.526 eV per atom, from hcp Lu (space group P6_3/mmc) and fcc Al (space group Fm-3m).", "Magnetism: no moments. No lower state came from starting with parallel spins.", "Band gap (OFR2): none, so it is a metal. The density of states at the Fermi level, averaged over about 0.1 eV, is 0.59 per eV per atom."]}, "run_times": {"this_calculation": ["VASP, OFR2 single point, 4 runs (6 atoms): from 79 s (6×6×6 k-mesh, light settings) to 2.6 min (6×6×6 k-mesh, spin-polarised, light settings) on 4 vCPUs, summing to 7.5 min.", "The learned potential PET-OMat, finite-difference Hessian to precondition DFT's relaxation (6 atoms): 10 s on 4 vCPUs (Intel Xeon).", "VASP, OFR2 relaxation (6 atoms, 6×6×6 k-mesh, 2 steps): 90 s on 16 vCPUs (AMD EPYC).", "VASP, OFR2 single point with band energies (6 atoms, 432 k-points, bands at 45 k-points): 2.6 min on 16 vCPUs (AMD EPYC).", "Together these used 96 vCPU-minutes."]}}